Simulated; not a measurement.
{"subject": "Segregation of Si in place of Al to the coincidence interface of Al-terminated θ-CuAl2(001) with Ti(0001)", "series": ["Guests in place of Al at the coincidence interface of Al-terminated θ-CuAl2(001) with Ti(0001), in which the guest changes", "Si in place of Al at the interfaces of CuAl2 (θ phase), in which the other material or the faces that meet changes"], "method": "Plane-wave PAW r²SCAN, at a cutoff of 450 eV, with no spin–orbit coupling, zero-point energy or entropy. The periodic cell has 150 sites and one guest for every 1.08 nm² of the interface, 8.5 Å from its images. Its size is fixed, and its second interface, whose atoms are held, is 12.4 Å away across the CuAl2. The learned potential PET-MAD proposed forms at the interface from 99 starts. r²SCAN relaxed 7 of those forms, mostly the likeliest to be lowest. The perfect crystal, in a cell of 96 sites, was searched likewise. Throughout, the perfect crystal included, the guest replaces one Al atom. It may prefer another sort of site, which isn't compared here. A guest beside a vacancy wasn't tried, and a large one may lie lower there. Nor was it tried on the sites of the Ti or inside that, where it may lie lower. Relaxations ran to 0.015 eV/Å, looser than the program's default, on 4 k-points with a Gaussian smearing of 0.25 eV. Each energy is a single point on 26 k-points, at a smearing of 0.15 eV, with a search for lower electronic states, extrapolated to no smearing. In those the program solves a few k-points and interpolates to the rest, which isn't its default, and the search's trials take a coarser mesh. The other cells' meshes are about as dense. The other methods are such single points on r²SCAN's lowest structures, scaled to their own volume of CuAl2: PBEsol (360 eV, lengths × 1.0011) and RPBE (360 eV, lengths × 1.0199). Neighbours are an element's atoms up to 1.25 times as far as its nearest. A Bader charge is left out where the program warned that the basins are ill-defined. A segregation energy is a form's energy less that of the guest's lowest form in the perfect crystal, so a negative one means that the interface binds it. Whether the guest would dissolve or precipitate isn't tested.", "known_errors": "In our tests on 6 cases at interfaces, twice the area moved the lowest segregation energy by 0.04 eV on average (8% of the mean size, and at most 0.11 eV), and the change in the work of separation by 0.07 eV on average (8% of the mean size, and at most 0.18 eV). Harder searches on other potentials found a form over 0.05 eV lower, in the bulk or at the interface, in none of 20 random cases, and on the faces in 4 of 20. None of those tests had a compound wire or SiO2. ", "lab_check": "Too few measurements could be compared to pass or fail our segregation energies at interfaces. Against the only one, a loosely measured enthalpy at Al's interface with Al₂O₃, r²SCAN bound the guest too weakly, by 57% of the measured size.", "clean_interface": {"method": "r²SCAN", "surface_cells_of_wire_and_partner": [3, 15], "angle_between_their_shortest_lattice_vectors_deg": 15.0, "wire_strain_percent": 0, "partner_principal_strains_percent": [0.1, -3.6], "wire_thickness_A": 12.4, "partner_thickness_A": 9.3, "wire_atoms_in_a_full_layer": 18, "wire_atoms_added_at_the_interface": 0, "wires_outer_layers": [{"atoms": 18, "spacing_from_the_partners_first_layer_A": 2.48}], "pairs_across_the_interface": {"Al-Ti": {"shortest_A": 2.63, "within_3.37_A": {"pairs_per_nm2": 43.5, "mean_A": 2.87}}, "Cu-Ti": {"shortest_A": 2.8, "within_3.5_A": {"pairs_per_nm2": 5.6, "mean_A": 2.9}}}, "work_of_separation_J_m2": 3.29, "parted_face": "The faces keep the interface's own arrangement or number of atoms, so they aren't both perfect.", "work_of_adhesion_against_a_perfect_face_J_m2": 3.26, "work_of_parting_one_layer_within_the_wire_J_m2": 2.17, "partner": "Every layer of it has distorted, by 0.51 to 0.76 Å.", "doubts": ["Some of these results are doubtful; see the notes after them."], "found_by": "learned potentials' searches over translations and the number of the wire's formula units, with the lowest forms relaxed in r²SCAN. The orientation and termination were chosen, and the interface was kept sharp.", "notes_on_the_results": {"doubts": ["It has an electronic state 0.10 eV a cell below the one in which it was relaxed."]}}, "doubts": ["Some of these results are doubtful; see the notes after them."], "in_the_perfect_crystal": [{"form": "in place of Al", "r²SCAN": {"site_without_the_guest": {"neighbours": "4 Cu at a mean 2.56 Å and 11 Al at a mean 3.04 Å", "Voronoi_volume_A3": 15.6}, "guest_to_neighbours_A": {"Cu": [2.51, 2.51, 2.51, 2.52], "Al": [2.57, 2.82, 2.82, 3.11, 3.11, 3.11, 3.11, 3.21]}, "guest_Voronoi_volume_A3": 15.1, "largest_move_of_the_host_A": 0.14, "guest_Bader_charge_e": -0.69}}], "at_the_interface": [{"form": "off its site, 0.9 Å from the plane, with one Al site left empty 1.9 Å away", "such_places_per_nm2": 0.93, "r²SCAN": {"site_without_the_guest": {"neighbours": "2 Cu at a mean 2.60 Å, 3 Ti at a mean 2.81 Å and 6 Al at a mean 2.86 Å", "Voronoi_volume_A3": 16.1}, "guest_off_that_site_A": 1.93, "guest_to_neighbours_A": {"Cu": [2.4, 2.47], "Ti": [2.51, 2.68, 2.7, 2.83], "Al": [2.55, 2.6, 2.61]}, "guest_Voronoi_volume_A3": 14.8, "largest_move_of_the_host_A": 1.37, "segregation_energy_eV": -0.79}}, {"form": "off its site, 0.9 Å from the plane, with one Al site left empty 2.2 Å away", "such_places_per_nm2": 0.93, "r²SCAN": {"site_without_the_guest": {"neighbours": "2 Cu at a mean 2.64 Å, 4 Ti at a mean 2.94 Å and 6 Al at a mean 2.87 Å", "Voronoi_volume_A3": 16.1}, "guest_off_that_site_A": 2.17, "guest_to_neighbours_A": {"Cu": [2.37, 2.47], "Ti": [2.49, 2.62, 2.71, 2.88], "Al": [2.54, 2.57, 2.59]}, "guest_Voronoi_volume_A3": 14.5, "largest_move_of_the_host_A": 1.46, "segregation_energy_eV": -0.73}}, {"form": "in place of Al, 1.0 Å from the plane (the tightest site)", "such_places_per_nm2": 0.93, "r²SCAN": {"site_without_the_guest": {"neighbours": "2 Cu at a mean 2.48 Å, 6 Al at a mean 2.84 Å and 4 Ti at a mean 2.75 Å", "Voronoi_volume_A3": 14.2}, "guest_to_neighbours_A": {"Cu": [2.39, 2.52], "Al": [2.59, 2.69, 2.7, 2.7, 2.95], "Ti": [2.59, 2.61, 2.64, 2.71]}, "guest_Voronoi_volume_A3": 13.4, "largest_move_of_the_host_A": 0.17, "segregation_energy_eV": -0.71}}, {"form": "in place of Al, 0.8 Å from the plane (the roomiest site)", "such_places_per_nm2": 0.93, "r²SCAN": {"site_without_the_guest": {"neighbours": "2 Cu at a mean 2.51 Å, 4 Al at a mean 2.81 Å and 4 Ti at a mean 2.92 Å", "Voronoi_volume_A3": 16.6}, "guest_off_that_site_A": 1.42, "guest_to_neighbours_A": {"Cu": [2.33, 2.81], "Al": [2.44, 2.58, 2.71], "Ti": [2.57, 2.57, 2.67, 2.71]}, "guest_Voronoi_volume_A3": 14.7, "largest_move_of_the_host_A": 0.65, "segregation_energy_eV": -0.6}}, {"form": "in place of Al, 0.8 Å from the plane", "such_places_per_nm2": 0.93, "r²SCAN": {"site_without_the_guest": {"neighbours": "2 Cu at a mean 2.56 Å, 4 Ti at a mean 2.84 Å and 6 Al at a mean 2.89 Å", "Voronoi_volume_A3": 15.6}, "guest_off_that_site_A": 0.4, "guest_to_neighbours_A": {"Cu": [2.36, 2.87], "Ti": [2.58, 2.6, 2.7, 2.73], "Al": [2.58, 2.59, 2.6, 2.71, 2.88]}, "guest_Voronoi_volume_A3": 13.5, "largest_move_of_the_host_A": 0.68, "segregation_energy_eV": -0.6}}, {"form": "off its site, 1.0 Å from the plane, with one Al site left empty 1.7 Å away", "such_places_per_nm2": 0.93, "r²SCAN": {"site_without_the_guest": {"neighbours": "2 Cu at a mean 2.55 Å, 6 Al at a mean 2.92 Å and 4 Ti at a mean 2.85 Å", "Voronoi_volume_A3": 16.0}, "guest_off_that_site_A": 1.73, "guest_to_neighbours_A": {"Cu": [2.41, 2.56], "Al": [2.43, 2.61, 2.65], "Ti": [2.51, 2.61, 2.7, 2.73]}, "guest_Voronoi_volume_A3": 14.5, "largest_move_of_the_host_A": 1.1, "segregation_energy_eV": -0.55}}], "lowest_form": {"segregation_energy_eV": {"r²SCAN": -0.79, "PBEsol": -0.63, "RPBE": -0.69}, "agreement": "The methods agree on the sign. In r²SCAN, PBEsol and RPBE the interface binds the guest. They span 0.16 eV, or 20% of the largest."}, "cohesion": {"method": "The cell is parted between its two materials by 13 Å of vacuum, with a dipole correction, and relaxed. The change in the work of separation is the guest's energy on the faces less that in its lowest form at the interface (Rice and Wang's measure), so a positive one strengthens it and a negative one embrittles it. This is ideal brittle parting, with no plasticity, and it matters only as far as the guest gathers there. r²SCAN relaxed 11 forms on the faces, all but one from the potential. The two materials stay joined at the cell's second interface.", "lab_check": "This sort missed its lab check, of the sign of a guest's effect on adhesion. With the guest in the lowest form that counted on either face, r²SCAN (in some cases r²SCAN+rVV10) had the right sign in 12 of 13 cases where it lowers a measured adhesion, and in 6 of 11 where it raises one (3 of 11 before we found values on oxides' faces unsound, and stopped counting them). With the guest kept on the wire's face those were 9 of 13 and 9 of 11. Most of the measurements are loose, and a bare face can be far more reactive than a real one.", "doubts": ["Some of these results are doubtful; see the notes after them."], "with_the_guest_on_the_face_of_the_wire": {"form": "in place of Al, 0.2 Å beneath the outermost plane of the face of CuAl2", "r²SCAN": {"site_without_the_guest": {"neighbours": "2 Cu at a mean 2.46 Å and 6 Al at a mean 2.93 Å"}, "guest_off_that_site_A": 0.36, "guest_to_neighbours_A": {"Cu": [2.39, 2.4], "Al": [2.48, 2.66, 2.67, 2.69]}, "largest_move_of_the_host_A": 0.12, "change_in_work_function_eV": 0.0, "segregation_energy_eV": -0.25}, "change_in_work_of_separation_eV_per_guest": {"r²SCAN": 0.54, "PBEsol": 0.5, "RPBE": 0.48}}, "with_the_guest_on_the_face_of_the_other_material": {"form": "1.3 Å beyond the outermost plane of the face of Ti, with one Al site left empty on the other face", "r²SCAN": {"site_without_the_guest": {"neighbours": "2 Cu at a mean 2.48 Å and 5 Al at a mean 2.88 Å"}, "guest_to_neighbours_A": {"Ti": [2.43, 2.61, 2.68, 2.88, 3.01]}, "largest_move_of_the_host_A": 0.47, "change_in_work_function_eV": 0.04, "segregation_energy_eV": -0.87}}, "notes_on_the_results": {"doubts": ["In r²SCAN, PBEsol and RPBE, on the faces, the cell without the guest is magnetic, and the guest can change its moments.", "The clean CuAl2 parts more easily within itself, so this isn't where the joint would break, and its own atoms may also gain by staying on the other face.", "So its faces are metastable, and the value of a guest that disturbs them is unsure by up to about 0.3 eV."]}}, "structure": {"about": "The lowest form at the interface, relaxed in r²SCAN, in Å, from the guest outwards. The interface is normal to z.", "cell": [[6.001, 6.001, 0.0], [-12.001, 6.001, 0.0], [-1.724, -0.366, 21.631]], "atoms": "Si 0.00 0.00 0.00; Cu -1.78 -1.12 -1.14; Cu 1.00 1.85 -1.30; Ti -1.85 0.21 1.68; Al 2.52 0.36 0.04; Al 1.66 -1.99 -0.26; Al 0.16 -0.19 -2.60; Ti 0.75 2.01 1.60; Ti 1.34 -0.89 2.17; Ti -0.66 -2.49 1.17; Al -0.40 3.66 -0.15; Al -2.78 0.82 -2.56; Al -1.00 2.80 -2.64; Al -4.00 -0.57 -0.23; Al -0.89 -3.16 -2.39; Al 2.08 -2.13 -2.82; Ti -1.96 2.82 2.34; Al 3.03 2.88 -0.15; Al 3.19 0.91 -2.60; Ti -0.74 -1.25 3.97; Cu -1.83 -1.19 -3.71; Cu 1.10 1.83 -3.75; Al -3.10 3.08 -0.11; Cu 4.02 -1.25 -1.27; Cu 1.15 -4.12 -1.25; Ti 3.99 -1.46 1.54; Ti -3.23 -2.06 2.40; Ti 3.72 1.48 2.11; Ti 1.86 -3.77 1.71; Ti 1.75 1.05 4.11; Ti -0.89 1.37 4.50; Ti -4.45 1.46 1.57; Al -0.93 0.87 -4.96; Al -3.85 -2.17 -2.57; Ti -3.12 -0.04 4.13; Al 5.12 0.90 -0.13; Cu -4.75 1.71 -1.37; Al 3.57 -3.85 -0.33; Al 2.11 -0.19 -4.96; Al 0.16 -2.14 -4.96; Ti 0.62 3.51 4.18; Ti 0.41 -3.70 4.06; Ti 2.66 -2.28 4.30; Cu -2.07 4.97 -1.37; Cu 4.15 -1.18 -3.74; Cu 1.08 -4.17 -3.77; Ti 4.19 -0.13 4.21; Ti -5.70 -1.00 2.03; Al -4.02 3.88 -2.63; Ti -2.15 -3.47 4.70; Ti -2.46 5.58 1.48; Al -3.88 -0.25 -4.93; Al 0.17 3.90 -4.94; Al -2.82 2.78 -4.97; Ti 1.18 -0.78 6.22; Ti -4.15 2.39 4.22; Al -5.81 -0.31 -2.65; Cu -4.86 1.79 -3.76; Ti -4.55 4.04 2.10; Cu -1.93 4.85 -3.78; Al -6.43 0.45 -0.13; Al 3.17 2.80 -4.94; Cu 1.16 1.82 -6.16; Ti -1.88 4.71 4.13; Al 5.98 -2.65 -0.03; Al 3.12 -5.08 -2.71; Cu -1.82 -1.21 -6.17; Al 5.12 -3.24 -2.59; Al 6.07 -0.14 -2.58; Ti 6.21 0.20 2.38; Al 3.18 -3.26 -5.00; Ti -1.45 -0.44 6.69; Ti 2.90 -4.87 4.05; Ti 0.86 1.86 6.68; Al 5.04 0.91 -4.96; Ti 5.41 -2.46 4.07; Al 0.24 -0.23 -7.25; Ti -0.33 -2.85 6.67; Ti -5.78 0.23 4.44; Ti -2.39 2.89 6.36; Ti -3.63 -1.91 6.23; Cu 4.13 -1.16 -6.12; Cu 1.09 -4.12 -6.20; Ti 3.34 0.70 6.73; Al 7.59 -0.37 -0.32; Ti -7.09 1.70 2.19; Ti -3.98 0.76 6.60; Al -2.81 0.84 -7.28; Al -0.89 2.85 -7.29; Al 2.22 -2.20 -7.36; Cu -4.85 1.81 -6.14; Cu -1.90 4.85 -6.16; Ti 2.14 -3.98 6.74; Ti 4.38 -1.71 6.62; Al 6.19 -2.14 -4.95; Al -0.92 -3.24 -7.50; Al 3.17 0.76 -7.58; Al -6.91 0.88 -4.96; Al -3.90 -2.11 -7.33; Ti 5.97 0.51 6.37; Cu 1.04 1.86 -8.55; Ti -1.25 1.48 8.62; Cu -1.82 -1.06 -8.62; Ti 7.48 -0.99 4.72; Ti -5.11 3.15 6.75; Ti 1.73 0.57 8.92; Al -3.91 3.83 -7.34; Ti 2.30 -2.15 8.71; Ti -6.22 -1.63 6.68; Ti -3.35 -0.69 8.68; Al -5.85 -0.21 -7.29; Ti -2.44 -3.27 8.42; Al 8.03 -0.20 -5.01; Ti -0.45 -1.43 9.35; Al 5.11 -3.33 -7.26; Al 3.11 -5.14 -7.36; Al 6.18 -0.19 -7.23; Ti -7.25 1.69 6.09; Cu 4.33 -1.40 -8.47; Cu 1.23 -4.11 -8.64; Al 0.89 -1.48 -9.53; Ti 0.81 3.24 9.20; Ti 0.25 -4.30 8.93; Cu -4.85 1.77 -8.55; Ti -1.91 4.19 8.87; Cu -1.92 4.90 -8.55; Al -2.49 2.48 -9.48; Ti 4.50 -0.54 9.29; Ti -3.96 2.02 9.36; Ti -6.03 0.29 8.45; Ti 4.91 -3.24 8.67; Al -0.61 0.65 -10.49; Al 3.22 2.75 -9.67; Cu 1.76 1.16 -10.75; Al 0.25 3.23 -10.48; Ti 2.98 -5.02 9.30; Ti -8.69 -0.44 6.71; Al 3.64 -0.41 -10.48; Al -3.24 -0.16 -10.63; Cu 2.83 -2.82 -10.38; Ti 7.21 -0.90 8.56; Cu -2.97 -2.13 10.76; Cu 6.22 -0.22 -9.67; Al -6.06 0.08 -10.05; Al 5.35 -2.66 -10.37; Cu -3.53 4.33 10.76; Al -4.13 4.19 -10.74; Al 5.94 2.09 -10.72; Cu -6.39 1.46 10.73; Al 8.67 0.68 -10.33"}, "notes_on_the_results": {"doubts": ["A form that counts at the interface moves three or more of the host's atoms by over 0.6 Å in this narrow cell, so its energy may depend on the coverage. ", "In r²SCAN, at the interface, the cell without the guest is magnetic, which may be an artefact."]}, "run_times": ["relaxations with the learned potential PET-MAD, which propose the guest's sites, 3 runs (96 to 150 atoms): 100 to 450 s each on 16 vCPUs (AMD EPYC, Intel Xeon).", "r²SCAN relaxation, 16 runs (96 to 150 atoms): 78 to 1,840 s each on 8 vCPUs (AMD EPYC, AMD EPYC 9755, Intel Xeon).", "r²SCAN single point, with a search for lower electronic states, in the DFT code, 2 runs (96 atoms): 360 to 375 s each on 8 vCPUs (AMD EPYC).", "PBEsol stresses of the perfect crystal, for its lattice, in the DFT code (6 atoms): 51 s on 16 vCPUs (AMD EPYC).", "PBEsol single point, with a search for lower electronic states, in the DFT code, 2 runs (96 atoms): 138 to 158 s each on 8 vCPUs (AMD EPYC).", "RPBE stresses of the perfect crystal, for its lattice, in the DFT code (6 atoms): 49 s on 16 vCPUs (AMD EPYC).", "RPBE single point, with a search for lower electronic states, in the DFT code, 2 runs (96 atoms): 108 to 138 s each on 8 vCPUs (AMD EPYC).", "r²SCAN single point, with a search for lower electronic states, in the DFT code (150 atoms): 2,812 s on 16 vCPUs (AMD EPYC).", "r²SCAN single point, with a search for lower electronic states, in the DFT code, 6 runs (150 atoms): 1,419 to 3,820 s each on 32 vCPUs (AMD EPYC 9755).", "PBEsol single point, with a search for lower electronic states, in the DFT code, 2 runs (150 atoms): 480 to 760 s each on 16 vCPUs (AMD EPYC, Intel Xeon).", "RPBE single point, with a search for lower electronic states, in the DFT code, 2 runs (150 atoms): 694 to 1,180 s each on 16 vCPUs (Intel Xeon).", "r²SCAN relaxation, 6 runs (150 atoms): 1,210 to 5,195 s each on 16 vCPUs (AMD EPYC, AMD EPYC 9755, Intel Xeon).", "r²SCAN single point, with a search for lower electronic states, in the DFT code (150 atoms): 88 s on one H200.", "r²SCAN relaxation, 11 runs (150 atoms): 36 to 97 s each on one H100.", "r²SCAN single point, with a search for lower electronic states, in the DFT code, 5 runs (150 atoms): 105 to 785 s each on one H100.", "PBEsol single point, with a search for lower electronic states, in the DFT code, 3 runs (150 atoms): 32 to 79 s each on one H100.", "PBEsol single point, with a search for lower electronic states, in the DFT code (150 atoms): 78 s on one H200.", "RPBE single point, with a search for lower electronic states, in the DFT code, 3 runs (150 atoms): 40 to 137 s each on one H100.", "RPBE single point, with a search for lower electronic states, in the DFT code (150 atoms): 129 s on one H200."]}